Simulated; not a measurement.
{"formula": "Ir0.492Ag0.508", "space_group": "Fm-3m", "property": "random alloy", "of": {"alloy": "Ir1-xAgx", "x": 0.508}, "method": {"name": "r²SCAN on a special quasirandom cell of 63 atoms, at 0 K and without the entropy of mixing", "program": "The DFT code, and icet 4.0 for the arrangement", "known_error": "In our tests on six alloys of two metals, the mixing energy missed the measured or fitted one by 17 meV per atom on average, and by 48 in Cu–Au."}, "notes": ["Neither end member was found to have moments, and the cell was calculated without spin.", "The distances are means over each shared site's 12 nearest atoms.", "The formation energy is relative to fcc Ag and fcc Ir.", "Our list of phases has no other structure of this formula, so none was compared."], "values": {"mixing_energy_meV_per_atom": 366.9, "interaction_parameter_eV_per_shared_site": 1.468, "formation_energy_eV_per_atom": 0.367, "density_g_per_cm3": 15.86, "volume_Å3_per_atom": 15.64, "volume_above_vegards_law_percent": -0.5, "mean_nearest_neighbour_distances_Å": {"Ir–Ir": 2.73, "Ir–Ag": 2.85, "Ag–Ag": 2.8}}, "structure": {"cell": {"a": 3.97}, "sites": [[{"Ir": 0.492, "Ag": 0.508}, "4a", 0, 0, 0]], "relaxed_in": "r²SCAN", "starting_structure": "one between the relaxed Ir and Ag, both begun in the structure of Ir, which is a measured one from the Crystallography Open Database"}, "ground_state": {"method": "r²SCAN", "program": "dft", "energy_above_hull_meV_per_atom": 367}, "notes_on_the_results": {"notes": ["The mixing energy takes the end members on their usual meshes, and would be 368.9 meV per atom with them on the cell's own k-points. In our tests on small cells of metals, the k-points left errors of up to 4 meV per atom in the mixing energy.", "The structure is the supercell's average, in Ir's symmetry, and the atoms lie up to 0.36 Å from its sites. A learned potential took the relaxation's first steps, and DFT finished it."]}, "run_times": {"this_property": ["r²SCAN single point, 10 runs: from 1 s (1 atom, 16×16×16 k-mesh, light settings) to 21 s (1 atom, 7,560 k-points) on 4 vCPUs (AMD EPYC), summing to 64 s.", "r²SCAN single point (63 atoms, 120 k-points): 47 min on 16 vCPUs (Intel Xeon).", "r²SCAN relaxation, 4 runs (1 atom): from 4 s (18×18×18 k-mesh, 5 steps) to 8 s (23×23×23 k-mesh, 4 steps) on 4 vCPUs (AMD EPYC), summing to 25 s.", "r²SCAN relaxation (63 atoms, 48 k-points, 7 steps): 74 min on 16 vCPUs (AMD EPYC).", "r²SCAN single point with band energies, 2 runs (1 atom, 14×14×14 k-mesh): 2 s (bands at 413 k-points) and 2 s (bands at 376 k-points) on 4 vCPUs (AMD EPYC).", "r²SCAN single point with density of states (1 atom, 21×21×21 k-mesh): 2 s on 4 vCPUs (AMD EPYC).", "r²SCAN+SOC single point with density of states (1 atom, 21×21×21 k-mesh): 8 s on 4 vCPUs (AMD EPYC).", "The learned potential PET-MAD, first guess at the structure, which DFT may not use (1 atom): 13 s on 4 vCPUs (AMD EPYC).", "The learned potential PET-MAD, relaxations of the shaken end members, with the choice of their supercell (63 atoms): 45 s on 4 vCPUs (AMD EPYC).", "icet and the learned potential PET-MAD, search for a special quasirandom structure, and its relaxation to start DFT from (63 atoms): 46 s on 4 vCPUs (Intel Xeon).", "Together these used 32 vCPU-hours.", "Of these, the runs added for a random alloy's supercell used 32 vCPU-hours.", "Its runs, timed or not, include those on its pure end members."]}}